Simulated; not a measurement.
{"material": "amorphous Hf₀.₆Ga₀.₄O₁.₁N₀.₄₇ on InAs", "family": "amorphous insulators on silicon, germanium and other cubic channels", "design": {"channel": "InAs", "host": "Hf", "guest": "Ga", "share": 0.4, "nitrogen": 0.3}, "what": "one cell of amorphous Hf₀.₆Ga₀.₄O₁.₁N₀.₄₇", "formula": "Ga17Hf26N21O46", "method": "Quenched from the melt with the learned potential PET-MAD, which also gave the vibrations, and relaxed with its cell in r²SCAN (our DFT code). The gap with vibrations is from one snapshot, so its difference from the gap at rest is noisy. A gap is at Γ. It passes over one filled level for every 20 anions, and up to as many empty ones that are spread over fewer than ten atoms. The optical permittivity is from r²SCAN in VASP.", "check_against_measurements": {"summary": "This method failed its check, against internal photoemission from one group on 12 channels and photoemission from seven groups on silicon. Between channels, a change in the insulator's conduction edge over the channel's valence edge was 0.68 eV off (root mean square), where 0.5 was allowed and predicting no change gives 0.70. A change of insulator was 0.69 eV off for electrons, against 0.64, and 0.87 for holes, against 0.92. Without silica, both were about twice as far off as predicting no change. Against internal photoemission, the conduction edges of insulators other than silica lay 0.5 eV too low on silicon, on average, and 0.5 eV too high on germanium. Barriers for holes were 0.7 eV too high on average, and Al₂O₃'s and HfO₂'s on silicon 0.9 to 2.3 eV too high. Nine of the alloy channels weren't compared, SiGe among them. The channel's gap, which the barrier for electrons subtracts, is unchecked, as are the density, the permittivity and the bonds.", "properties": {}}, "caveats": ["By our own rule, a cell is partly crystallised if its cations' strongest Bragg peak is over half a perfect crystal's. Glassy ones have 0.15 to 0.4 of it, and some lie between.", "The hybrid's gaps of these glasses can miss those of real films by about 2 eV either way. Silica's is 9.9 eV against a measured 8.9 (Afanas'ev and Stesmans, 2000)."], "quench_ps": 13.8, "partly_crystallised": false, "density_g_cm3": 7.904, "optical_permittivity_zz": 4.588, "gap_ev": {"r2scan": 3.111, "hse06": 3.991, "dielectric_dependent_pbe0": 4.46, "dielectric_dependent_pbe0_with_vibrations": 4.143}, "cations": {"Ga": {"anions_around": 4.118, "median_bond_angstrom": 1.916}, "Hf": {"anions_around": 5.731, "median_bond_angstrom": 2.11}}, "largest_force_left_ev_angstrom": 0.042, "structure_from_learned_potential": {"lattice_angstrom": [[11.319, 0.0, 0.0], [0.0, 11.319, 0.0], [0.0, 0.0, 11.319]], "sites_fractional": [["O", 0.9581, 0.6672, 0.9859], ["Hf", 0.2167, 0.1038, 0.1291], ["O", 0.1637, 0.6944, 0.1112], ["N", 0.0732, 0.142, 0.2485], ["N", 0.7698, 0.5967, 0.7563], ["Hf", 0.0134, 0.1955, 0.874], ["Hf", 0.4014, 0.1483, 0.3974], ["Hf", 0.921, 0.9173, 0.7867], ["Hf", 0.8758, 0.1265, 0.4926], ["O", 0.347, 0.4091, 0.1799], ["Hf", 0.3751, 0.8448, 0.129], ["O", 0.6195, 0.0853, 0.8281], ["N", 0.5658, 0.2046, 0.0702], ["O", 0.7389, 0.991, 0.1388], ["O", 0.4258, 0.6671, 0.0892], ["O", 0.5798, 0.7418, 0.9142], ["Ga", 0.6925, 0.7398, 0.792], ["N", 0.0731, 0.8901, 0.8785], ["Hf", 0.199, 0.0796, 0.5965], ["O", 0.3014, 0.0662, 0.9736], ["Ga", 0.464, 0.2919, 0.1762], ["Ga", 0.7443, 0.4875, 0.8734], ["Hf", 0.7227, 0.3262, 0.0737], ["O", 0.2448, 0.5901, 0.5712], ["N", 0.4407, 0.8364, 0.2987], ["N", 0.9721, 0.8489, 0.232], ["O", 0.8809, 0.2608, 0.0199], ["Ga", 0.3063, 0.8491, 0.3887], ["N", 0.0936, 0.6515, 0.7483], ["O", 0.8041, 0.6049, 0.4387], ["Hf", 0.4094, 0.6566, 0.9015], ["Ga", 0.565, 0.4413, 0.3529], ["O", 0.6982, 0.4086, 0.44], ["O", 0.033, 0.3752, 0.3223], ["O", 0.7815, 0.0986, 0.3525], ["Hf", 0.8221, 0.9356, 0.2917], ["N", 0.8314, 0.0342, 0.6438], ["Ga", 0.8518, 0.6282, 0.0988], ["N", 0.5865, 0.6415, 0.5413], ["O", 0.6525, 0.2121, 0.6298], ["Ga", 0.5517, 0.9229, 0.3939], ["O", 0.2597, 0.2903, 0.4005], ["O", 0.4947, 0.2901, 0.3452], ["O", 0.9496, 0.9764, 0.4272], ["Hf", 0.8688, 0.446, 0.3696], ["Hf", 0.0669, 0.6956, 0.2599], ["Ga", 0.6688, 0.691, 0.4022], ["Ga", 0.1899, 0.5202, 0.7154], ["N", 0.4279, 0.2406, 0.8158], ["O", 0.8264, 0.348, 0.2228], ["O", 0.2004, 0.5567, 0.2861], ["Hf", 0.7083, 0.5214, 0.5851], ["O", 0.3004, 0.8083, 0.9351], ["Ga", 0.975, 0.3597, 0.6372], ["Hf", 0.4317, 0.5625, 0.5969], ["N", 0.7076, 0.8542, 0.4142], ["O", 0.2564, 0.0229, 0.4232], ["O", 0.588, 0.4146, 0.1773], ["O", 0.678, 0.3359, 0.8724], ["O", 0.2495, 0.5744, 0.9309], ["O", 0.8998, 0.3068, 0.4959], ["O", 0.4219, 0.694, 0.7295], ["O", 0.3529, 0.1655, 0.2164], ["Hf", 0.0901, 0.9569, 0.3148], ["Ga", 0.9309, 0.6406, 0.6948], ["O", 0.0897, 0.4307, 0.0869], ["N", 0.9065, 0.2899, 0.7654], ["N", 0.1667, 0.1392, 0.7696], ["O", 0.5137, 0.5092, 0.9286], ["O", 0.7878, 0.8475, 0.881], ["Hf", 0.5052, 0.1279, 0.6711], ["O", 0.5415, 0.0646, 0.3117], ["Ga", 0.1074, 0.2419, 0.3784], ["Hf", 0.9992, 0.2956, 0.1523], ["N", 0.4907, 0.0038, 0.5309], ["O", 0.0661, 0.16, 0.5172], ["Hf", 0.6786, 0.8609, 0.0245], ["O", 0.1083, 0.2081, 0.0247], ["O", 0.4214, 0.4911, 0.4308], ["O", 0.646, 0.8429, 0.6752], ["Hf", 0.4769, 0.0954, 0.9334], ["Hf", 0.7639, 0.1727, 0.7603], ["O", 0.5949, 0.5974, 0.2906], ["N", 0.2253, 0.9348, 0.1849], ["Ga", 0.5133, 0.3834, 0.8187], ["N", 0.5123, 0.947, 0.0571], ["Hf", 0.1102, 0.7205, 0.9297], ["O", 0.9192, 0.5074, 0.5948], ["O", 0.5605, 0.4523, 0.6727], ["O", 0.3474, 0.1891, 0.5882], ["O", 0.3406, 0.4506, 0.7358], ["O", 0.93, 0.5815, 0.2406], ["Hf", 0.1656, 0.7511, 0.5824], ["Ga", 0.279, 0.2793, 0.7409], ["Hf", 0.23, 0.523, 0.105], ["Ga", 0.7819, 0.88, 0.5731], ["O", 0.3401, 0.7948, 0.5428], ["Ga", 0.5895, 0.0638, 0.1597], ["N", 0.7516, 0.5051, 0.0342], ["Hf", 0.4687, 0.8618, 0.6508], ["O", 0.1366, 0.3697, 0.6806], ["N", 0.9117, 0.7975, 0.6443], ["O", 0.8886, 0.0762, 0.8704], ["Hf", 0.594, 0.5905, 0.1117], ["Ga", 0.2946, 0.439, 0.345], ["O", 0.1796, 0.9158, 0.6598], ["N", 0.4121, 0.9843, 0.7685], ["Hf", 0.237, 0.9624, 0.8427], ["N", 0.7176, 0.7287, 0.1307], ["N", 0.1449, 0.791, 0.4042]]}, "structure_after_r2scan": {"lattice_angstrom": [[11.224, 0.152, 0.195], [0.152, 11.242, -0.143], [0.195, -0.143, 11.422]], "sites_fractional": [["O", 0.961, 0.6658, 0.9813], ["Hf", 0.212, 0.1049, 0.1271], ["O", 0.1487, 0.6932, 0.1177], ["N", 0.0728, 0.1526, 0.2523], ["N", 0.7877, 0.5778, 0.7409], ["Hf", 0.0283, 0.2325, 0.8707], ["Hf", 0.3835, 0.1634, 0.3841], ["Hf", 0.9358, 0.9208, 0.778], ["Hf", 0.8049, 0.1426, 0.493], ["O", 0.3413, 0.4171, 0.1777], ["Hf", 0.38, 0.8511, 0.1331], ["O", 0.6284, 0.0784, 0.8258], ["N", 0.5688, 0.2005, 0.0703], ["O", 0.744, 0.9916, 0.137], ["O", 0.434, 0.6747, 0.0926], ["O", 0.5921, 0.7336, 0.9122], ["Ga", 0.713, 0.7225, 0.7962], ["N", 0.0811, 0.8932, 0.8749], ["Hf", 0.2024, 0.1012, 0.5992], ["O", 0.3067, 0.0683, 0.9719], ["Ga", 0.4595, 0.2977, 0.166], ["Ga", 0.8009, 0.4485, 0.8497], ["Hf", 0.719, 0.3259, 0.0625], ["O", 0.2246, 0.5968, 0.5645], ["N", 0.4436, 0.8213, 0.3018], ["N", 0.9753, 0.8556, 0.2434], ["O", 0.8843, 0.2673, 0.0084], ["Ga", 0.3151, 0.7922, 0.3946], ["N", 0.0966, 0.6593, 0.7567], ["O", 0.813, 0.591, 0.471], ["Hf", 0.4101, 0.6598, 0.909], ["Ga", 0.5571, 0.4492, 0.3396], ["O", 0.6779, 0.4111, 0.4371], ["O", 0.014, 0.3799, 0.3262], ["O", 0.7294, 0.0977, 0.3529], ["Hf", 0.8212, 0.9428, 0.2913], ["N", 0.8353, 0.0275, 0.6392], ["Ga", 0.8536, 0.6198, 0.089], ["N", 0.5731, 0.6442, 0.5428], ["O", 0.666, 0.197, 0.6204], ["Ga", 0.5504, 0.9143, 0.3925], ["O", 0.2499, 0.305, 0.3988], ["O", 0.4887, 0.2966, 0.332], ["O", 0.9346, 0.0239, 0.4122], ["Hf", 0.8488, 0.4487, 0.3571], ["Hf", 0.0554, 0.6961, 0.2695], ["Ga", 0.676, 0.6843, 0.4101], ["Ga", 0.157, 0.5059, 0.7098], ["N", 0.4334, 0.2432, 0.8252], ["O", 0.814, 0.3424, 0.2143], ["O", 0.1903, 0.563, 0.2869], ["Hf", 0.6818, 0.5145, 0.5887], ["O", 0.3033, 0.8136, 0.9465], ["Ga", 0.9648, 0.3388, 0.6193], ["Hf", 0.4009, 0.5663, 0.5952], ["N", 0.7188, 0.8456, 0.4111], ["O", 0.235, 0.0563, 0.4236], ["O", 0.5813, 0.4216, 0.1638], ["O", 0.6802, 0.3238, 0.871], ["O", 0.2534, 0.5773, 0.9375], ["O", 0.8669, 0.3117, 0.4926], ["O", 0.4147, 0.6832, 0.7383], ["O", 0.3439, 0.1778, 0.2055], ["Hf", 0.0953, 0.9639, 0.3241], ["Ga", 0.9423, 0.6319, 0.6846], ["O", 0.0827, 0.4259, 0.0924], ["N", 0.8892, 0.3161, 0.7649], ["N", 0.1818, 0.1451, 0.7752], ["O", 0.5039, 0.5048, 0.9389], ["O", 0.8042, 0.845, 0.8724], ["Hf", 0.5081, 0.1095, 0.6644], ["O", 0.5123, 0.0522, 0.3076], ["Ga", 0.0962, 0.2507, 0.3858], ["Hf", 0.9914, 0.2919, 0.1532], ["N", 0.5186, 0.9761, 0.5436], ["O", 0.0739, 0.2201, 0.5491], ["Hf", 0.6889, 0.861, 0.0186], ["O", 0.0977, 0.1964, 0.0247], ["O", 0.415, 0.5096, 0.4186], ["O", 0.6708, 0.8206, 0.6763], ["Hf", 0.4824, 0.0914, 0.9336], ["Hf", 0.7701, 0.1634, 0.765], ["O", 0.6318, 0.59, 0.2844], ["N", 0.2247, 0.9407, 0.1865], ["Ga", 0.5261, 0.3803, 0.8289], ["N", 0.5185, 0.9471, 0.059], ["Hf", 0.1142, 0.725, 0.9315], ["O", 0.018, 0.4886, 0.612], ["O", 0.5434, 0.4547, 0.6834], ["O", 0.3653, 0.1771, 0.5742], ["O", 0.3083, 0.4313, 0.6892], ["O", 0.9133, 0.5861, 0.2413], ["Hf", 0.1477, 0.7616, 0.5937], ["Ga", 0.2794, 0.2921, 0.7823], ["Hf", 0.2192, 0.523, 0.1035], ["Ga", 0.7975, 0.8724, 0.569], ["O", 0.3498, 0.7745, 0.5512], ["Ga", 0.5901, 0.065, 0.1648], ["N", 0.7585, 0.5001, 0.0109], ["Hf", 0.4894, 0.8364, 0.6513], ["O", 0.1293, 0.3751, 0.8197], ["N", 0.943, 0.7917, 0.6245], ["O", 0.9166, 0.0903, 0.8436], ["Hf", 0.6014, 0.5925, 0.0981], ["Ga", 0.2882, 0.4491, 0.3425], ["O", 0.1823, 0.9323, 0.6532], ["N", 0.4255, 0.9735, 0.7691], ["Hf", 0.2441, 0.968, 0.8385], ["N", 0.7214, 0.7305, 0.1208], ["N", 0.1468, 0.7961, 0.4082]]}, "run_times": ["r²SCAN and HSE06 on the channel's crystal in our DFT code (8 atoms): 52 s on 16 vCPUs (AMD EPYC).", "melt, quench and vibrations of the glass with PET-MAD, 6 runs (110 atoms): 937 to 1,235 s each on 4 vCPUs (Intel Xeon).", "r²SCAN relaxation of the glass in our DFT code, 6 runs (110 atoms): 159 to 661 s each on 16 vCPUs (AMD EPYC, Intel Xeon).", "levels of the glass in our DFT code, once with HSE06 and twice with dielectric-dependent PBE0, 6 runs (110 atoms): 504 to 989 s each on 16 vCPUs (AMD EPYC, Intel Xeon).", "melt and quench of the insulator on the channel with PET-MAD, 10 runs (265 atoms): 1,214 to 2,891 s each on 16 vCPUs (AMD EPYC).", "r²SCAN relaxation of the stack in our DFT code, 10 runs (265 atoms): 368 to 1,745 s each on 16 vCPUs (AMD EPYC, Intel Xeon)."]}